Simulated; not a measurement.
{"material": "amorphous Hf₀.₉Be₀.₁O₁.₉ on GaN", "family": "amorphous insulators on GaN and silicon carbide", "design": {"channel": "GaN", "host": "Hf", "guest": "Be", "share": 0.1, "nitrogen": 0}, "what": "one cell of amorphous Hf₀.₉Be₀.₁O₁.₉", "formula": "Be4Hf32O68", "method": "Quenched from the melt with the learned potential PET-MAD, which also gave the vibrations, and relaxed with its cell in r²SCAN (our DFT code). The gap with vibrations is from one snapshot, so its difference from the gap at rest is noisy. A gap is at Γ. It passes over one filled level for every 20 anions, and up to as many empty ones that are spread over fewer than ten atoms. The optical permittivity is from r²SCAN in VASP.", "check_against_measurements": {"summary": "Barriers for holes were compared with 18 photoemission values from three groups, mostly of simple oxides on GaN. A change of insulator within one group's values was 0.63 eV off, against 1.03 eV for predicting no change, but among the metal oxides alone it was hardly better than predicting no change. Barriers for electrons failed the same check (1.6 eV off, no better than no change), and oxynitrides, the interface's own dipole and the other properties are unchecked.", "properties": {"barrier for holes": {"bar": "missed, with an error in a change of 0.63 eV, where 0.5 was allowed and predicting no change gives 1.03", "least_change_taken_as_resolved": "0.65 eV"}}, "failed": {"barrier for electrons": "an error in a change of 1.63 eV, against a bar of 0.50 and 1.60 for predicting no change"}}, "known_limit": "Against 12 measured cases on GaN and SiC, ten of this method's conduction edges were within about 0.8 eV, as often high as low. MgO's was about 3 eV too low, and that of an oxide of Al and Ti 1.5 eV too high. So a change in the barrier for electrons between insulators was no better than predicting none.", "caveats": ["By our own rule, a cell is partly crystallised if its cations' strongest Bragg peak is over half a perfect crystal's. Glassy ones have 0.15 to 0.4 of it, and some lie between.", "The hybrid's gaps of these glasses can miss those of real films by about 2 eV either way. Silica's is 9.9 eV against a measured 8.9 (Afanas'ev and Stesmans, 2000), and MgO's barriers on GaN are 2.3 eV for holes and 0.1 for electrons, against a measured 1.2 and 2.8 (Supardan and colleagues, 2019)."], "quench_ps": 14.1, "partly_crystallised": false, "density_g_cm3": 8.904, "optical_permittivity_zz": 4.236, "gap_ev": {"r2scan": 4.465, "hse06": 5.595, "dielectric_dependent_pbe0": 6.226, "dielectric_dependent_pbe0_with_vibrations": 6.002}, "cations": {"Be": {"anions_around": 4.0, "median_bond_angstrom": 1.632}, "Hf": {"anions_around": 6.469, "median_bond_angstrom": 2.109}}, "largest_force_left_ev_angstrom": 0.051, "structure_from_learned_potential": {"lattice_angstrom": [[10.858, 0.0, 0.0], [0.0, 10.858, 0.0], [0.0, 0.0, 10.858]], "sites_fractional": [["O", 0.2866, 0.2684, 0.7519], ["Hf", 0.4369, 0.9194, 0.7575], ["Hf", 0.123, 0.0406, 0.3176], ["O", 0.3251, 0.8677, 0.9061], ["Hf", 0.3615, 0.4289, 0.6377], ["O", 0.5789, 0.2498, 0.6646], ["O", 0.3701, 0.2649, 0.5325], ["Hf", 0.8219, 0.1981, 0.4569], ["O", 0.4544, 0.1652, 0.3309], ["O", 0.6907, 0.6081, 0.6421], ["Hf", 0.315, 0.2913, 0.3443], ["O", 0.2234, 0.5115, 0.7224], ["O", 0.1382, 0.6158, 0.9844], ["O", 0.2889, 0.7823, 0.4142], ["Hf", 0.343, 0.2289, 0.9316], ["Hf", 0.5457, 0.5489, 0.2236], ["O", 0.3523, 0.5746, 0.5163], ["O", 0.6385, 0.0697, 0.0047], ["Hf", 0.8481, 0.4716, 0.2543], ["O", 0.7556, 0.2935, 0.8313], ["O", 0.4432, 0.4478, 0.1009], ["Hf", 0.857, 0.9817, 0.2211], ["O", 0.3806, 0.6002, 0.9378], ["O", 0.0522, 0.2755, 0.6245], ["O", 0.7283, 0.4413, 0.1001], ["O", 0.0057, 0.0924, 0.1722], ["O", 0.8296, 0.874, 0.0722], ["O", 0.3769, 0.6798, 0.1722], ["O", 0.4035, 0.7783, 0.6384], ["O", 0.1905, 0.1678, 0.4381], ["Hf", 0.7232, 0.921, 0.9377], ["Hf", 0.1552, 0.9412, 0.8693], ["Hf", 0.931, 0.2173, 0.7601], ["O", 0.2741, 0.9654, 0.2249], ["O", 0.5173, 0.3021, 0.9207], ["O", 0.0752, 0.0858, 0.7693], ["O", 0.5696, 0.0192, 0.6712], ["Hf", 0.8155, 0.65, 0.7722], ["O", 0.7701, 0.856, 0.332], ["Hf", 0.5357, 0.4919, 0.9449], ["O", 0.6987, 0.0472, 0.4805], ["O", 0.2446, 0.4455, 0.2599], ["O", 0.6429, 0.8224, 0.5398], ["O", 0.8875, 0.0924, 0.6089], ["O", 0.2034, 0.0992, 0.991], ["Hf", 0.5355, 0.147, 0.5037], ["Be", 0.5871, 0.4042, 0.4116], ["O", 0.8946, 0.8626, 0.5429], ["Hf", 0.6094, 0.1618, 0.8311], ["Hf", 0.4044, 0.8347, 0.2864], ["Hf", 0.2058, 0.8181, 0.5826], ["O", 0.1121, 0.9633, 0.5092], ["Hf", 0.9192, 0.7471, 0.3912], ["Hf", 0.9823, 0.4418, 0.5378], ["O", 0.9164, 0.3357, 0.376], ["Hf", 0.1964, 0.1593, 0.6286], ["O", 0.9424, 0.2213, 0.9511], ["O", 0.0112, 0.8588, 0.2675], ["Hf", 0.2142, 0.5951, 0.3848], ["Hf", 0.6655, 0.4171, 0.6832], ["O", 0.0887, 0.6995, 0.4821], ["O", 0.5667, 0.834, 0.8756], ["O", 0.524, 0.6882, 0.3572], ["O", 0.1284, 0.7778, 0.7507], ["Hf", 0.5316, 0.6667, 0.542], ["Hf", 0.2642, 0.5275, 0.0923], ["O", 0.987, 0.4105, 0.8234], ["O", 0.409, 0.1457, 0.0933], ["Be", 0.2821, 0.0839, 0.1282], ["O", 0.5511, 0.4649, 0.5408], ["O", 0.8848, 0.6486, 0.2121], ["Hf", 0.4478, 0.7599, 0.0065], ["Hf", 0.013, 0.7181, 0.0928], ["O", 0.7242, 0.1072, 0.2391], ["Be", 0.6576, 0.9022, 0.4141], ["Hf", 0.0739, 0.2404, 0.0779], ["Hf", 0.8527, 0.4092, 0.961], ["O", 0.5042, 0.894, 0.1283], ["O", 0.897, 0.5633, 0.4247], ["O", 0.1527, 0.4442, 0.4756], ["O", 0.6819, 0.4891, 0.3329], ["Hf", 0.0886, 0.5775, 0.8105], ["O", 0.4657, 0.4137, 0.3315], ["O", 0.1404, 0.6444, 0.2119], ["Hf", 0.5494, 0.0694, 0.1867], ["O", 0.5897, 0.6417, 0.0544], ["O", 0.2753, 0.9833, 0.6796], ["O", 0.7126, 0.5119, 0.8533], ["O", 0.4917, 0.4771, 0.7595], ["Be", 0.9674, 0.9885, 0.5197], ["O", 0.8268, 0.3369, 0.6053], ["O", 0.209, 0.1898, 0.2146], ["O", 0.9382, 0.0609, 0.3893], ["O", 0.9117, 0.6184, 0.936], ["O", 0.4351, 0.0883, 0.8471], ["O", 0.9539, 0.5882, 0.6706], ["O", 0.7969, 0.8277, 0.7848], ["Hf", 0.7539, 0.9474, 0.6378], ["O", 0.9694, 0.3954, 0.1177], ["O", 0.2182, 0.3547, 0.0112], ["O", 0.6499, 0.2715, 0.4351], ["O", 0.0613, 0.8667, 0.9965], ["O", 0.7693, 0.0521, 0.8069], ["O", 0.5296, 0.9523, 0.3572]]}, "structure_after_r2scan": {"lattice_angstrom": [[10.95, 0.101, -0.076], [0.101, 10.577, -0.149], [-0.076, -0.149, 11.01]], "sites_fractional": [["O", 0.2901, 0.2646, 0.7451], ["Hf", 0.4411, 0.9136, 0.7658], ["Hf", 0.1197, 0.0393, 0.312], ["O", 0.3268, 0.8694, 0.9111], ["Hf", 0.3667, 0.4259, 0.6365], ["O", 0.5762, 0.2414, 0.6611], ["O", 0.372, 0.2608, 0.5263], ["Hf", 0.8168, 0.1992, 0.4608], ["O", 0.4514, 0.1654, 0.3183], ["O", 0.6929, 0.6009, 0.6448], ["Hf", 0.309, 0.2938, 0.3429], ["O", 0.2227, 0.507, 0.7166], ["O", 0.1362, 0.6173, 0.9807], ["O", 0.2838, 0.7906, 0.4139], ["Hf", 0.3412, 0.2329, 0.9251], ["Hf", 0.539, 0.5495, 0.2254], ["O", 0.3458, 0.5737, 0.5163], ["O", 0.6398, 0.0715, 0.0019], ["Hf", 0.8435, 0.4693, 0.2537], ["O", 0.7557, 0.2907, 0.8242], ["O", 0.4428, 0.4467, 0.0966], ["Hf", 0.8529, 0.984, 0.2265], ["O", 0.3804, 0.607, 0.942], ["O", 0.0539, 0.2767, 0.6194], ["O", 0.7283, 0.434, 0.0977], ["O", 1.0, 0.0979, 0.1758], ["O", 0.8324, 0.8738, 0.075], ["O", 0.3774, 0.6864, 0.1774], ["O", 0.4105, 0.7746, 0.6384], ["O", 0.1932, 0.1638, 0.4329], ["Hf", 0.7305, 0.917, 0.9364], ["Hf", 0.156, 0.9411, 0.8704], ["Hf", 0.9368, 0.2218, 0.7584], ["O", 0.2712, 0.9647, 0.2188], ["O", 0.5153, 0.3032, 0.9157], ["O", 0.0793, 0.0874, 0.7673], ["O", 0.5822, 0.0022, 0.6919], ["Hf", 0.8199, 0.6381, 0.7713], ["O", 0.767, 0.8588, 0.3341], ["Hf", 0.5364, 0.4949, 0.945], ["O", 0.7001, 0.0449, 0.4907], ["O", 0.2474, 0.4475, 0.2512], ["O", 0.6557, 0.8132, 0.5422], ["O", 0.8879, 0.0946, 0.6117], ["O", 0.2015, 0.1001, 0.9896], ["Hf", 0.5302, 0.1395, 0.4888], ["Be", 0.5832, 0.4039, 0.4088], ["O", 0.9014, 0.8625, 0.5427], ["Hf", 0.6117, 0.158, 0.8255], ["Hf", 0.4043, 0.8447, 0.2982], ["Hf", 0.2095, 0.8157, 0.5845], ["O", 0.1138, 0.9697, 0.5198], ["Hf", 0.9197, 0.7473, 0.3894], ["Hf", 0.9859, 0.442, 0.5302], ["O", 0.9106, 0.3315, 0.3741], ["Hf", 0.1957, 0.1519, 0.6217], ["O", 0.9441, 0.224, 0.9485], ["O", 0.01, 0.8606, 0.2668], ["Hf", 0.2162, 0.5964, 0.3789], ["Hf", 0.6638, 0.4109, 0.6834], ["O", 0.0892, 0.6981, 0.4778], ["O", 0.568, 0.8321, 0.8918], ["O", 0.5196, 0.6918, 0.3619], ["O", 0.1338, 0.7742, 0.7492], ["Hf", 0.5361, 0.6651, 0.5426], ["Hf", 0.2636, 0.5326, 0.0891], ["O", 0.9818, 0.413, 0.8212], ["O", 0.4028, 0.1503, 0.0852], ["Be", 0.2796, 0.0863, 0.1252], ["O", 0.5481, 0.4624, 0.5404], ["O", 0.8876, 0.6468, 0.212], ["Hf", 0.4477, 0.7678, 0.0184], ["Hf", 0.0092, 0.7207, 0.0912], ["O", 0.72, 0.1122, 0.2443], ["Be", 0.6579, 0.9016, 0.4258], ["Hf", 0.0731, 0.241, 0.0773], ["Hf", 0.8526, 0.4106, 0.9628], ["O", 0.509, 0.9036, 0.1483], ["O", 0.8919, 0.5644, 0.4231], ["O", 0.1506, 0.4386, 0.457], ["O", 0.6775, 0.4877, 0.3309], ["Hf", 0.0941, 0.5794, 0.8066], ["O", 0.4617, 0.4156, 0.3306], ["O", 0.1421, 0.6492, 0.2061], ["Hf", 0.551, 0.0854, 0.1694], ["O", 0.5876, 0.6435, 0.063], ["O", 0.2803, 0.9784, 0.6829], ["O", 0.7106, 0.5117, 0.8558], ["O", 0.4921, 0.4814, 0.7591], ["Be", 0.9692, 0.9916, 0.5223], ["O", 0.8272, 0.3431, 0.6021], ["O", 0.2064, 0.1916, 0.2121], ["O", 0.9376, 0.0608, 0.3927], ["O", 0.9083, 0.6198, 0.9396], ["O", 0.4364, 0.0874, 0.8471], ["O", 0.9609, 0.588, 0.667], ["O", 0.7954, 0.8182, 0.7849], ["Hf", 0.7624, 0.9441, 0.6426], ["O", 0.9685, 0.3986, 0.1193], ["O", 0.2129, 0.3576, 0.0073], ["O", 0.6441, 0.2684, 0.4322], ["O", 0.058, 0.8678, 0.9898], ["O", 0.7786, 0.0486, 0.8136], ["O", 0.5173, 0.9541, 0.3984]]}, "run_times": ["r²SCAN and HSE06 on the channel's crystal in our DFT code (4 atoms): 11 s on 16 vCPUs (Intel Xeon).", "melt, quench and vibrations of the glass with PET-MAD, 6 runs (104 atoms): 2,281 to 2,843 s each on 4 vCPUs (AMD EPYC).", "r²SCAN relaxation of the glass in our DFT code, 6 runs (104 atoms): 133 to 531 s each on 16 vCPUs (AMD EPYC).", "levels of the glass in our DFT code, once with HSE06 and twice with dielectric-dependent PBE0, 6 runs (104 atoms): 481 to 760 s each on 16 vCPUs (AMD EPYC).", "melt and quench of the insulator on the channel with PET-MAD, 10 runs (284 atoms): 1,080 to 3,690 s each on 16 vCPUs (AMD EPYC).", "r²SCAN relaxation of the stack in our DFT code, 10 runs (374 atoms): 522 to 1,413 s each on 16 vCPUs (AMD EPYC, Intel Xeon)."]}